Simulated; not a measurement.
{"formula": "Na6FeF8", "space_group": "Immm", "property": "effective masses", "method": {"name": "r²SCAN+U without spin–orbit coupling or phonons, as the bare bands' conductivity masses, averaged over each edge's carriers at 300 K", "program": "The DFT code and BoltzTraP2 26.3.1"}, "notes": ["A carrier's mass is the harmonic mean over directions.", "The distance to the next band is the least at one k-point, among the states within 0.1 eV of the edge.", "A density-of-states mass is that of one band with both spins which would hold as many carriers.", "The moments are held in their order, which a real crystal may have lost at 300 K. Another order, even of nearly the same energy, can halve or double a heavy mass.", "Values are capped at 50 mₑ. A heavier mass is only rough, and the interpolation's noise can make it far too light.", "These masses can depend strongly on the U, and with the same U two codes differed by a quarter in one of our tests. Real carriers in such a crystal may hop as small polarons, which are left out.", "Coordinates of k are in the reciprocal axes of the conventional cell.", "The remaining notes are on the crystal's structure and ground state.", "In our tests on five chlorides and bromides, the gap in r²SCAN with a U was up to 1.5 eV too narrow. We have tested no fluoride, whose gap may be several eV too narrow.", "r²SCAN+U can choose the wrong magnetic order, or give one to a crystal that really has none.", "With a U, an order of the d orbitals can distort a crystal far more than it really does."], "caution": "Some of these results are doubtful; see the notes after them.", "structure": {"cell": {"a": 6.467, "b": 6.53, "c": 9.21}, "sites": [["Na", "2a", 0, 0, 0], ["Na", "2c", 0.5, 0.5, 0], ["Na", "8k", 0.25, 0.25, 0.25], ["Fe", "2b", 0, 0.5, 0.5], ["F", "4i", 0, 0, 0.2493], ["F", "4j", 0.5, 0, 0.2282], ["F", "8n", 0.2778, 0.2259, 0]], "relaxed_in": "r²SCAN+U (U = 2.5 eV on Fe)", "starting_structure": "a calculated one, made by putting other elements into a structure from the Materials Project or the Crystallography Open Database and relaxing it with the learned potential PET-OMat"}, "values": {"electron_mass_mₑ": 0.58, "electron_density_of_states_mass_mₑ": 0.36, "effective_density_of_conduction_states_at_300_K_per_cm3": 5.5e+18, "conduction_bottom_at": "Γ", "distance_to_the_next_conduction_band_of_its_spin_eV": 4.34, "distance_to_the_conduction_bottom_of_the_other_spin_eV": 0.15, "hole_mass_mₑ": "over 50", "hole_masses_by_direction_mₑ": {"along c": "over 50", "along a": "over 50", "along b": "over 50"}, "hole_density_of_states_mass_mₑ": 21, "effective_density_of_valence_states_at_300_K_per_cm3": 2.4e+21, "valence_top_at": "zone-boundary point k = (0, 0, 1)", "distance_to_the_next_valence_band_of_its_spin_eV": "over 3", "distance_to_the_valence_top_of_the_other_spin_eV": 1.69}, "ground_state": {"method": "r²SCAN+U", "program": "dft", "energy_above_hull_meV_per_atom": 11, "magnetic_order": "ferromagnetic", "kind_of_order_is_decided_in_this_method": false}, "notes_on_the_results": {"notes": ["Holes, whose edge lies at the zone-boundary point k = (0, 0, 1): 180 mₑ along c, 320 along a and 330 along b, with a harmonic mean of 250. Their density-of-states mass, that of one band with both spins which would hold as many carriers as all their valleys do, is 21.1 mₑ. At the edge's own wavevector, the next band of its spin lies 4.16 eV lower. Among the states within 0.1 eV of the edge, that vertical distance falls to about 4.03 eV. The other spin's edge lies about 1.69 eV lower.", "The remaining notes are on the crystal's structure and ground state.", "The crystal's structure is within 0.1 Å of space group Fm-3m.", "The crystal's relaxation began in space group Fm-3m with 15 atoms in the primitive cell, and didn't keep that symmetry.", "The magnetic order is undecided, since the lowest states are too close to rank with confidence.", "The gap depends on the order: in r²SCAN+U and on the same k-points, another state, with opposed spins and no net moment, has a gap that is 0.09 eV wider."], "on_the_method": {"known_error": "We have no test on magnets or on bands as narrow as its holes', whose masses depend strongly on the functional and the U, and whose real carriers often hop as small polarons."}}, "run_times": {"this_property": ["r²SCAN+U single point with band energies, 5 runs (15 atoms, 192 k-points, spin-polarised): from 14 s (bands at 58 k-points) to 67 s (bands at 320 k-points) on 16 vCPUs (Intel Xeon), summing to 2.8 min.", "BoltzTraP2, band interpolation and Boltzmann transport (15 atoms, 4 bands, 197 irreducible k-points): 4 s on 4 vCPUs (AMD EPYC).", "Together these used 45 vCPU-minutes."]}}